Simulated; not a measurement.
{"formula": "C4H8N2O3", "space_group": "P2_1", "property": "band gap", "method": {"name": "HSE06, without phonons or spin–orbit coupling, but for the values that name the coupling", "program": "dft", "known_error": "In our tests on crystals of molecules or rare-gas atoms, HSE06's gap was 2 to 4.6 eV narrower than our G₀W₀'s and 3.8 narrower than one measured band gap, though 0.3 above one edge of absorption."}, "notes": ["Coordinates of k are in the reciprocal axes of the conventional cell."], "values": {"band_gap_eV": 5.97, "gap_type": "indirect", "valence_top_at": "zone-boundary point k = (0, 0, 0.5)", "conduction_bottom_at": "Γ", "least_direct_gap_eV": 6.14, "least_direct_gap_at": "zone-boundary point k = (0, 0, 0.5)", "band_gap_with_spin_orbit_eV": 5.97}, "measured": ["Measured: optical gap 4.95 eV (powder, 300 K, optical absorption onset)."], "structure": {"cell": {"a": 5.038, "b": 6.543, "c": 8.015, "beta": 92.13}, "sites": [["C", "2a", 0.065, 0, 0.4807], ["C", "2a", 0.1741, 0.0417, 0.3079], ["C", "2a", 0.2577, 0.8409, 0.2268], ["C", "2a", 0.3246, 0.8736, 0.0464], ["H", "2a", 0.0178, 0.1145, 0.2312], ["H", "2a", 0.0689, 0.4051, 0.0192], ["H", "2a", 0.0903, 0.7353, 0.2332], ["H", "2a", 0.1518, 0.9458, 0.818], ["H", "2a", 0.3455, 0.311, 0.394], ["H", "2a", 0.429, 0.7746, 0.2943], ["H", "2a", 0.4328, 0.6164, 0.6223], ["H", "2a", 0.4441, 0.2442, 0.2057], ["O", "2a", 0.1834, 0.4753, 0.5174], ["O", "2a", 0.2264, 0.9886, 0.602], ["O", "2a", 0.4418, 0.3697, -0.0005], ["N", "2a", 0.1199, 0.9104, 0.9408], ["N", "2a", 0.4006, 0.186, 0.3216]], "relaxed_in": "r²SCAN+rVV10", "starting_structure": "a measured one from the Crystallography Open Database"}, "ground_state": {"method": "r²SCAN+rVV10", "program": "dft", "energy_above_hull_meV_per_atom": 95, "band_gap_eV": 4.71, "magnetic_order": "none"}, "notes_on_the_results": {"notes": ["Spin–orbit coupling doesn't change the gap in r²SCAN on this structure, and so is taken not to change HSE06's."]}, "run_times": {"this_property": ["HSE06 single point with band energies (34 atoms, 24 k-points, bands at 4 k-points): 17 s on 16 vCPUs (AMD EPYC).", "r²SCAN single point (34 atoms, 40 k-points): 15 s on 4 vCPUs (AMD EPYC).", "r²SCAN single point (34 atoms, 144 k-points): 16 s on 16 vCPUs (AMD EPYC).", "r²SCAN single point with band energies, 2 runs (34 atoms, 40 k-points): 8 s (bands at 10 k-points) and 16 s (bands at 97 k-points) on 16 vCPUs (AMD EPYC).", "r²SCAN+SOC single point with band energies (34 atoms, 40 k-points, with a search for the band edges over many further k-points): 58 s on 16 vCPUs (AMD EPYC).", "Together these used 32 vCPU-minutes.", "Of these, the runs added for a study of the band edges with spin–orbit coupling (methods run: r²SCAN, r²SCAN+SOC) used 27 vCPU-minutes.", "A calculation may also rest on runs that weren't added for it."]}}